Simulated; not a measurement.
{"formula": "GdAu2Si2", "space_group": "I4/mmm", "property": "surface energy and work function", "of": {"face": "(1 0 1)", "terminations": ["Au, with Si at 0.54 Å beneath it as cut", "Gd, with Au at 0.98 Å beneath it as cut"]}, "method": {"name": "r²SCAN on a slab", "program": "dft", "known_error": "In our r²SCAN tests on four faces of Fe and Ni, work functions were 0.25 to 1.0 eV too low, and Fe's mean surface energy matched measurement; other magnets' are untested."}, "notes": ["The slab was started in the crystal's magnetic order, and no other was tried at the face.", "The surface stress is rough: in our test on one face of a metal, it went from 0.8 to 1.9 N/m with the mesh and the thickness.", "The moments are sizes, for each element's outermost atoms, however deep those lie. Each is within a sphere whose radius is about 0.4 of its atom's shortest bond, so a change in that bond at the face changes the value by that alone.", "The cut breaks 17.0 Gd–Au (3.32 Å), 17.0 Gd–Si (3.23 Å), 8.5 Au–Au (3.01 Å) and 8.5 Au–Si (2.55 Å) bonds per nm², for the two new faces together.", "The slab's two sides differ, so its energy and stress are their means, and any pair of numbers is in the order of the terminations.", "The slab is bare and stoichiometric. A learned potential (PET-OMat, with Tb for Gd) chose its cut and starting positions, from which r²SCAN relaxed it, with its middle held. A reconstruction may have been missed, and no other thickness was tried.", "The values leave out spin–orbit coupling.", "The remaining notes are on the crystal's structure and ground state.", "r²SCAN can choose the wrong magnetic order in a metal."], "structure": {"cell": {"a": 4.263, "c": 10.2}, "sites": [["Gd", "2a", 0, 0, 0], ["Au", "4d", 0, 0.5, 0.25], ["Si", "4e", 0, 0, 0.3872]], "relaxed_in": "r²SCAN", "starting_structure": "a measured one from the Crystallography Open Database", "slab": {"atoms": 20, "thickness_A": 15.7, "surface_cell": {"a": 4.26, "b": 5.92, "gamma": 111.1}}}, "values": {"mean_surface_energy_J_per_m2": 1.19, "work_function_eV": [4.81, 2.74], "mean_tensile_surface_stress_averaged_over_directions_N_per_m": 1.2, "outer_atoms_move_out_from_slab_middle_A": [{"Au": -0.33}, {"Gd": -0.37}], "moment_within_spheres_of_topmost_atoms_μB": [{"Gd": 7.07}, {"Gd": 7.13}], "their_moment_within_spheres_in_the_crystal_μB": [{"Gd": 7.09}, {"Gd": 7.09}]}, "ground_state": {"method": "r²SCAN", "program": "dft", "energy_above_hull_meV_per_atom": 0, "magnetic_order": "antiferromagnetic"}, "notes_on_the_results": {"notes": ["Another cut of this face gives 1.15 J/m²."]}, "run_times": {"this_property": ["The learned potential PET-OMat, first guess at the structure, which DFT may not use (10 atoms): 8 s on 4 vCPUs (AMD EPYC).", "The learned potential PET-OMat, screening and relaxations of candidate slabs, 3 runs (at most 96 atoms): from 46 s (1 face) to 3.7 min (12 faces) on 16 vCPUs, summing to 5.5 min.", "r²SCAN relaxation in a fixed cell, 5 runs (spin-polarised, cell with vacuum): from 2.0 min (30 atoms, 45 k-points, 5 steps) to 4.3 min (40 atoms, 36 k-points, 6 steps) on 16 vCPUs (Intel Xeon), summing to 17 min.", "r²SCAN single point, 9 runs (spin-polarised): from 60 s (10 atoms, 1,183 k-points) to 5.8 min (20 atoms, 585 k-points) on 16 vCPUs, summing to 28 min.", "Together these used 14 vCPU-hours.", "These runs were for 5 cuts of its faces together."]}}